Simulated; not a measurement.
{"formula": "Tl2Ce2NpS6", "space_group": "C2/m", "property": "refractive index and optical absorption", "method": {"name": "r²SCAN+rVV10 by independent particles, moved to HSE06's gap, without excitons, local fields, phonons or spin–orbit coupling", "program": "dft", "known_error": "We have no test on magnets, and in our tests on 54 other crystals with direct gaps over 1.2 eV, it missed the refractive index measured below the gap by 3% on average."}, "notes": ["Spin–orbit coupling, which is left out, splits a partly filled f shell, and may change the gap and this spectrum markedly.", "The onsets share the error of HSE06's gap. We have no test on such magnets, and in our tests on four magnetic dioxides of actinides HSE06 missed the measured gap by 0.3 eV on average.", "Coordinates of k are in the reciprocal axes of the conventional cell.", "The remaining notes are on the crystal's structure and ground state.", "r²SCAN leaves the 4f electron of trivalent Ce at the Fermi level, which can make an insulator a metal. A partly filled 4f shell has several states in r²SCAN, and a calculation can end in one that is up to 0.1 eV per atom above the lowest.", "A partly filled 5f shell has several states in r²SCAN, and a calculation can end in one that is up to 0.1 eV per atom above the lowest, with another gap and another ranking of the magnetic orders.", "The ground state's moments on neptunium are the spins alone, without the orbital moments that spin–orbit coupling brings. The real moments on neptunium, and their order, may be quite different, or they may vanish.", "r²SCAN puts the filled 5f levels of neptunium too high and the empty ones too low, so the real gap may be much wider than r²SCAN's.", "The ground state's two gaps alone don't show whether spin–orbit coupling has inverted the bands.", "r²SCAN+rVV10 can choose the wrong magnetic order, or give one to a crystal that really has none."], "values": {"refractive_index_at_long_wavelengths": 2.36, "electronic_permittivity": 5.56, "refractive_index_at_589_nm": 3.47, "refractive_index_at_589_nm_by_polarisation": {"perpendicular to the ab plane": 2.45, "along a": 3.97, "along b": 3.98}, "birefringence_at_long_wavelengths": 0.184, "birefringence_at_589_nm": 1.524, "abbe_number": null, "onset_of_direct_absorption_at_1_per_μm_eV": 2.1, "onset_above_band_gap_eV": 0.1, "onset_of_direct_absorption_at_10_per_μm_eV": 2.1, "direct_absorption_at_589_nm_per_μm": 10, "efficiency_of_an_ideal_solar_cell_0.5_μm_thick_by_direct_absorption_percent": 14.4}, "structure": {"cell": {"a": 7.182, "b": 12.383, "c": 7.723, "beta": 108.33}, "sites": [["Tl", "4g", 0, 0.1698, 0], ["Ce", "4h", 0, 0.3342, 0.5], ["Np", "2c", 0, 0, 0.5], ["S", "4i", 0.247, 0, 0.2974], ["S", "8j", 0.2261, 0.1609, 0.6988]], "relaxed_in": "r²SCAN+rVV10", "starting_structure": "a calculated one from the Alexandria database"}, "ground_state": {"method": "r²SCAN+rVV10", "program": "dft", "energy_above_hull_meV_per_atom": 69, "magnetic_order": "ferromagnetic", "kind_of_order_is_decided_in_this_method": false}, "notes_on_the_results": {"notes": ["Every transition is moved up by 1.91 eV, which makes the least direct gap 2.10 eV, as in HSE06. The band gap in HSE06 is 2.00 eV, and without phonons nothing is absorbed between the two.", "The transition across r²SCAN+rVV10's least direct gap, at a point near k = (0.02, 0.37, −0.47), is forbidden or nearly so: its Kane energy 2|p|²/m is under 0.01 eV. No transition at that point up to 3.0 eV higher has a mean Kane energy of 1 eV. But absorption is strong just above that gap, so the transition across the least direct gap doesn't describe the edge.", "The polarisations' onsets lie close together: their spread, from where one reaches 1 per μm to where all do, is 0.02 eV.", "Up to 9 eV, the mean ε₂, smoothed by 0.1 eV, has peaks of 4.0 at 2.2 eV and 9.7 at 7.2 eV.", "Light of 589 nm lies above the direct gap, so the index there is the real part of a complex one, which we haven't tested and which can change fast with the wavelength. The mean index doesn't rise from 656 nm to 486, where it is 2.64 and 2.25, so it has no Abbe number.", "The mean indices, the absorption, its onsets and the efficiency are from n and k averaged over the three principal polarisations, whose permittivities are the eigenvalues of the complex tensor. The electronic permittivity is the mean of those eigenvalues in the static limit, and so needn't be the mean index squared. At 589 nm the three polarisations have indices of 2.45, 3.97 and 3.98, and coefficients 4πk/λ of 0.66, 15 and 16 per μm. Where the polarisations differ much, a real film or powder can be far from their mean, depending on its grains' size and orientation.", "Sunlight (AM1.5G) offers 14.6 mA/cm² above the band gap of 2.00 eV, of which a film 500 nm thick on a mirror, with no reflection at its front, absorbs 9.3 by direct transitions. With only the radiative loss of a perfect absorber with that gap, a film's efficiency would be 14.4%. That is as uncertain as the absorption near the edge.", "The shift exceeds the gap that it corrects, so the strength of the absorption near the edge is uncertain. Where that absorption is strong, the index is uncertain too, even at long wavelengths. In a magnet one shift for all transitions is crude, and those within an ion's own shell, which colour many such crystals, are missing. With Tl and Np, spin–orbit coupling could lower the edge by anything from almost nothing to about 1.2 eV, and no value from this spectrum is corrected for that. If p, d or f levels of Tl and Np form a band edge, spin–orbit coupling mixes them, which can brighten a weak or forbidden transition, though not one that parity forbids. r²SCAN+rVV10 misplaces the f levels of Ce and Np, so the transitions from or to them are unreliable."]}, "run_times": {"this_property": ["HSE06 single point with band energies, 2 runs (11 atoms, 3×3×3 k-mesh, bands at 7 k-points, spin-polarised): 8.2 to 10 min each on 16 vCPUs (Intel Xeon).", "PBEsol+U single point, 2 runs (11 atoms, 8 k-points, spin-polarised): 24 s to 2.9 min each on 4 vCPUs (Intel Xeon).", "PBEsol+U search for the lowest filling of the orbitals (11 atoms, 8 k-points, spin-polarised, light settings): 1.8 min on 4 vCPUs (Intel Xeon).", "r²SCAN+rVV10 single point with independent-particle optics, 2 runs (11 atoms, 192 k-points, spin-polarised): 4.1 min (1 k-point for the optics, 51 empty bands) and 12 min (94 empty bands, k·p interpolation between the k-points) on 16 vCPUs (Intel Xeon).", "Together these used 9.6 vCPU-hours."]}}